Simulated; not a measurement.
{"formula": "LaFeIn5", "space_group": "P4/mmm", "property": "magnetic ground state among collinear orders", "method": {"name": "r²SCAN", "program": "dft", "known_error": "On metals of V to Ni other than oxides and halides in our tests, it told rightly whether a magnet has a net moment or is an antiferromagnet in 82 of 96, made strong magnets' net moments 14% too large on average, and gave moments to 13 of 22 that have no magnetic order. Its competing phases and elements may have used any of our builds. Put on one zero, their energies agreed within 0.13 meV per atom in nine of ten, but about one magnetic run in fifty ended in another state."}, "notes": ["The moments are spins alone, and a site's is that within a sphere whose radius is about 0.4 of its atom's shortest bond.", "r²SCAN puts the magnetic metals Cr, Fe and Co too low in energy beside many of their compounds, so one that has been made can seem unstable, most of all where that element is among its competing phases.", "Plain r²SCAN's moments in the antiferromagnetic metals that we tested were about right where the measured ones are large, but 1 to 2 μB too high where those are about 2 μB or less. Plain r²SCAN also gives moments, small or large, to many metals that have no magnetic order."], "caution": "Some of these results are doubtful; see the notes after them.", "values": {"magnetic_order": "antiferromagnetic", "kind_of_order_is_decided_in_this_method": true, "net_moment_μB_per_formula_unit": 0.0, "site_moments_μB": {"Fe": [2.71, -2.71]}, "list_of_orders": [{"order": "the ground state's order (spins opposed in all of the Fe–Fe pairs at 4.70 Å and all at 7.73 Å)", "energy_meV_per_magnetic_atom": -152}, {"order": "spins opposed in all of the Fe–Fe pairs at 4.70 Å and none at 7.73 Å", "energy_meV_per_magnetic_atom": -84}, {"order": "spins opposed in half of the Fe–Fe pairs at 4.70 Å and none at 7.73 Å", "energy_meV_per_magnetic_atom": -53}, {"order": "spins opposed in half of the Fe–Fe pairs at 4.70 Å and all at 7.73 Å", "energy_meV_per_magnetic_atom": -47}, {"order": "parallel spins", "energy_meV_per_magnetic_atom": 0}]}, "structure": {"cell": {"a": 4.702, "c": 7.73}, "sites": [["La", "1a", 0, 0, 0], ["Fe", "1b", 0, 0, 0.5], ["In", "1c", 0.5, 0.5, 0], ["In", "4i", 0, 0.5, 0.3094]], "relaxed_in": "r²SCAN", "starting_structure": "a calculated one from the Alexandria database"}, "ground_state": {"method": "r²SCAN", "program": "dft", "energy_above_hull_meV_per_atom": 39}, "notes_on_the_results": {"notes": ["By their coarse meshes of k-points, the list's energies can be several meV off.", "Spins are opposed in all of the Fe–Fe pairs at 4.70 Å and in none at 6.65 Å. The spins form alternating (111) layers, 3.1 Å apart.", "This is the lowest state found from seven collinear starts. The list's distances and energies, per Fe, are from rougher runs with fewer k-points, on the structure relaxed from parallel spins. With the full k-points, and relaxed only where that promised a gain, this state lies 139 meV per Fe below parallel spins. Relaxing this order promised next to no gain, so its structure is the one to which the parallel start relaxed. The list leaves out further states, from −13.8 up."]}}